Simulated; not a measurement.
{"formula": "Zn3Ga2(SeO3)6", "space_group": "P2_1/c", "property": "refractive index and optical absorption", "method": {"name": "r²SCAN by independent particles, moved to HSE06's gap, without excitons, local fields, phonons or spin–orbit coupling", "program": "dft", "known_error": "In our tests on 54 crystals with direct gaps over 1.2 eV, it missed the refractive index measured below the gap by 3% on average, while Abbe numbers were about a quarter too high, and absorption near the edge was often only half the measured."}, "notes": ["Coordinates of k are in the reciprocal axes of the conventional cell.", "The remaining notes are on the crystal's structure and ground state.", "The gap in r²SCAN is typically 20 to 30% too narrow, by our tests."], "values": {"refractive_index_at_long_wavelengths": 1.87, "electronic_permittivity": 3.49, "refractive_index_at_589_nm": 1.9, "refractive_index_at_589_nm_by_polarisation": {"at 38° from c": 1.85, "along b": 1.9, "at 32° from a": 1.94}, "birefringence_at_long_wavelengths": 0.084, "birefringence_at_589_nm": 0.091, "abbe_number": 38, "onset_of_direct_absorption_at_1_per_μm_eV": 5.68, "onset_above_band_gap_eV": 0.08, "onset_of_direct_absorption_at_10_per_μm_eV": 5.91, "direct_absorption_at_589_nm_per_μm": 0, "efficiency_of_an_ideal_solar_cell_0.5_μm_thick_by_direct_absorption_percent": 0.0}, "structure": {"cell": {"a": 12.329, "b": 8.303, "c": 7.668, "beta": 96.14}, "sites": [["Zn", "2a", 0, 0, 0], ["Zn", "4e", 0.1248, 0.1004, 0.3822], ["Ga", "4e", 0.3293, 0.5054, 0.1401], ["Se", "4e", 0.1057, 0.6805, 0.1839], ["Se", "4e", 0.2827, 0.0974, 0.0531], ["Se", "4e", 0.4549, 0.6969, 0.8647], ["O", "4e", 0.0017, 0.7404, 0.5423], ["O", "4e", 0.0242, 0.5262, 0.2392], ["O", "4e", 0.1668, 0.0399, 0.1401], ["O", "4e", 0.1805, 0.5886, 0.034], ["O", "4e", 0.2501, 0.0227, 0.8492], ["O", "4e", 0.2544, 0.1998, 0.517], ["O", "4e", 0.3661, 0.7306, 0.1974], ["O", "4e", 0.3846, 0.5288, 0.9151], ["O", "4e", 0.4517, 0.1079, 0.7563]], "relaxed_in": "r²SCAN", "starting_structure": "a guess, made by putting other elements into another crystal's structure, and relaxing or resizing it with learned potentials"}, "ground_state": {"method": "r²SCAN", "program": "dft", "energy_above_hull_meV_per_atom": 0, "magnetic_order": "none"}, "notes_on_the_results": {"notes": ["Every transition is moved up by 1.06 eV, which makes the least direct gap 5.65 eV, as in HSE06. The band gap in HSE06 is 5.60 eV, and without phonons nothing is absorbed between the two.", "The transition across r²SCAN's least direct gap, at a point near k = (0.03, 0.13, −0.1), is weak: its Kane energy 2|p|²/m is 0.07 eV, as a mean over polarisations. The first transition at that point whose mean Kane energy is 1 eV or more lies 0.60 eV higher.", "Some polarisation reaches 1 per μm at 5.65 eV, and at 5.74 eV all of them do, a spread of 0.09 eV. The first polarisation lies along b and the last at 24° from a, 90° apart.", "Up to 13 eV, the mean ε₂, smoothed by 0.1 eV, has a peak of 4.4 at 7.9 eV.", "The onsets share the error of HSE06's gap. In our tests on crystals other than halides to which it gave 4 to 6 eV, HSE06 missed 14 measured band gaps by 0.4 eV on average, nearly always too narrow, and 28 edges of absorption by as much, either way."]}, "run_times": {"this_property": ["HSE06 single point with band energies (58 atoms, 8 k-points, bands at 6 k-points): 62 s on 32 vCPUs (AMD EPYC).", "r²SCAN single point with independent-particle optics (58 atoms, 24 k-points, 12-point k-mesh for the optics, 434 bands, k·p interpolation between the k-points): 1.7 min on 16 vCPUs (Intel Xeon).", "r²SCAN single point with independent-particle optics (58 atoms, 24 k-points, 1 k-point for the optics, 107 empty bands): 40 s on 16 vCPUs (AMD EPYC).", "Together these used 71 vCPU-minutes."]}}